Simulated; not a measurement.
{"formula": "CaNi5P2", "space_group": "Immm", "property": "Bader charges", "method": {"name": "r²SCAN, with Bader's analysis of the density", "program": "our DFT code", "known_error": "In our tests on over 100 crystals, our DFT code's and VASP's mean charges of an element differed by 0.01 e in the median, and by about 0.3 e at most, in perchlorates, where our DFT code's match a calculation with all the electrons."}, "notes": ["A Bader charge is not an oxidation state: in a salt it's usually smaller, and in an alloy it also counts how the atoms share the space.", "Our own script averages the atoms' charges, and gives any maximum of the density on a bond between two like atoms of a non-metal or metalloid to those atoms.", "Electrons between the atoms, as in an electride, count as an atom's unless the density has a maximum there."], "caution": "The crystal's structure or ground state is in some doubt; see the notes after the results.", "structure": {"cell": {"a": 3.612, "b": 6.434, "c": 8.831}, "sites": [["Ca", "2a", 0, 0, 0], ["Ni", "2d", 0.5, 0, 0.5], ["Ni", "8l", 0, 0.1878, 0.3435], ["P", "4j", 0.5, 0, 0.2553]], "relaxed_in": "r²SCAN", "starting_structure": "a calculated one from the Open Quantum Materials Database"}, "values": {"mean_charges_e": {"Ca": 1.38, "Ni": -0.03, "P": -0.61}, "mean_basin_volumes_Å3": {"Ca": 12.2, "Ni": 12.2, "P": 14.7}}, "ground_state": {"method": "r²SCAN", "program": "our DFT code", "energy_above_hull_meV_per_atom": 6, "magnetic_order": "ferromagnetic", "kind_of_order_is_decided_in_this_method": false}, "notes_on_the_results": {"notes": ["The remaining notes are on the crystal's structure and ground state.", "The magnetic order is undecided, since the lowest states are too close to rank with confidence. DFT often gives a metal weak moments that the real one lacks, so this one's may not be real."]}, "run_times": {"this_property": ["Our DFT code, r²SCAN single point with Bader charges (8 atoms, 864 k-points, spin-polarised): 54 s on 16 vCPUs (AMD EPYC)."]}}